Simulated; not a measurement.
{"material": "amorphous SiO₂/largely crystalline HfO₂ with an oxide layer of Ho, at 10.9×10¹⁴ cations/cm²", "family": "thinner and thicker dipole layers between amorphous silica and largely crystalline hafnia", "design": {"dopant": "Ho", "codopant": null, "share": 50, "cations": 12}, "added_cations_1e14_per_cm2": {"Ho": 10.88}, "method": "Learned potentials made this structure. NEP89 quenched the two films, and PET-MAD relaxed them, and then, with every mass set to 25 u, melted the middle of the stack at 5000 K, held it at 3200 K for 4.5 ps, cooled it to 1400 K in 9 ps and then to 100 K, and relaxed it. r²SCAN in our DFT code at 500 eV (PAW, Γ point, dipole correction) then relaxed it for up to 12 steps, towards 0.12 eV/Å. Atoms tagged 0 stayed where the potentials put them, and those tagged 2 moved as one body. The undoped stacks' and crystalline oxides' values were calculated beforehand in our DFT code, with the same PAW files. A threshold shift is the vacuum step of a blank, which is the same stack with a layer of HfO₂, less this stack's. The learned potential is poor for open 4f shells, so it melted Y in place of Ho, and only the DFT relaxation tells the two apart. There Ho is trivalent, with its 4f electrons held in the core, so their levels are left out of the gap. The blank's layer has as many cations as this one. What HSE06 adds to the blank is taken from a blank with eight. No cell was tested for whether bonds still join the silica to the hafnia.", "check_against_measurements": "At this dose the method failed its check. With La, Al and Y, mean shifts from the blank were 0.37 V off, where predicting no shift gives 0.29, though the three came out in the measured order. From the stack with no layer, which wasn't the check's zero, they were 0.20 V off. The measured values were interpolated or scaled from other doses, and the other elements and quantities are unchecked at this one. No measured shift was compared for Ho.", "limits": "There is no silicon channel, gate metal or fixed charge, and the layer was put at the interface by hand. The potentials have no explicit long-range electrostatics. PET-MAD's energies favour large dipoles more than r²SCAN's do, so it probably exaggerates differences between layers. The slab's free faces can set its gap. The melt's height is fixed by an assumed volume for each oxide, which the added thickness mostly repeats.", "note": "This is one small glass. Its step scatters from glass to glass by 0.6 to 1.2 V, depending on the layer, so only the mean of many is a prediction. A state's shares are as our DFT code divides it among the atoms, and another division would give other shares.", "caution": "Some of these results are doubtful; see the notes after them.", "zero_of_the_shifts": "The blank only adds HfO₂ to HfO₂, which should shift nothing, yet its vacuum step lies 0.41 ± 0.05 V from that of the stack with no layer, for an unknown cause. So the zero of these shifts is unsure by about that much, and those from the blank were mostly more negative than the measured ones.", "threshold_shift_of_all_cells_V": {"mean": -0.715, "standard_error": 0.075, "cells": 128, "mean_from_the_stack_with_no_layer": -0.305}, "r2SCAN": {"vacuum_step_hafnia_less_silica_eV": -0.52, "slab_gap_eV": 4.282, "highest_filled_state_shares": {"Si": 0.02, "O": 0.95, "Hf": 0.01, "Ho": 0.02}, "lowest_empty_state_shares": {"Si": 0.2, "O": 0.67, "Hf": 0.02, "Ho": 0.11}, "threshold_shift_V": -1.708, "largest_force_left_eV_per_angstrom": 0.089, "dopants": {"Ho": {"effective_coordination_number": 5.31, "oxygen_bond_angstrom": 2.243, "share_of_its_oxygens_on_Si": 0.33, "share_of_its_oxygens_on_Hf": 0.62}}, "Si_O_Si_bridges": 42, "oxygens_on_one_Si": 12, "O_O_bonds": 0}, "structure_from_the_learned_potentials": {"cell_angstrom": [10.5, 10.5, 31.0], "elements": "Si O O O O O O Si O Si O O Si O Si Si O O O O O O O Si O Si Si Si O Si O O Si O Si O O O Si Si O O O O O O Si Si O O O O O O Si Si O O O O O Si Si O O O O Si O Si O Si O Hf Hf O Hf Hf Hf O O Hf Hf O O Hf Hf O Hf O O O O O O O Hf O Hf Hf O O O Hf O O O O O O Hf O O Hf O O O Hf O O O Hf O O O Hf O Hf O O O O O O O Hf Hf O Hf Hf O O O O Ho O O O O Ho Ho Ho O O O Ho O Ho O O Ho O O O O Ho Ho O O O Ho O Ho Ho", "tags": "000101010101000101100110101010011100000101101001111000110010110010111110122221212221221211212122211112212211221111111222222112211121212112212111111111111111111111111111111111", "positions_angstrom": [[4.192, 7.309, 6.452], [10.113, 2.678, 7.128], [5.676, 0.878, 5.33], [4.108, 5.492, 12.917], [7.445, 2.252, 6.835], [10.385, 8.127, 15.778], [2.158, 2.069, 6.606], [4.092, 9.182, 11.204], [2.629, 6.923, 6.224], [8.529, 1.171, 13.738], [1.363, 6.406, 8.552], [2.477, 5.366, 10.743], [7.486, 5.762, 8.786], [6.693, 7.176, 8.673], [5.198, 10.013, 6.149], [6.781, 10.226, 12.147], [8.448, 8.192, 6.585], [7.822, 5.302, 10.316], [7.136, 4.662, 13.726], [10.499, 6.681, 6.185], [5.989, 3.708, 5.462], [1.537, 1.418, 11.414], [2.791, 9.9, 14.669], [3.377, 1.341, 7.402], [0.471, 9.754, 12.759], [1.363, 6.176, 6.925], [8.976, 0.221, 9.806], [5.959, 2.256, 6.212], [2.716, 9.781, 10.647], [1.162, 3.162, 7.288], [6.44, 9.789, 7.17], [9.048, 6.663, 12.227], [1.379, 5.01, 9.573], [7.948, 0.164, 11.078], [8.837, 1.728, 7.433], [5.156, 6.067, 6.092], [8.263, 9.516, 8.988], [6.666, 4.734, 7.832], [5.213, 7.354, 9.29], [8.674, 4.157, 13.84], [4.788, 8.552, 5.546], [2.589, 6.391, 15.163], [4.883, 6.149, 10.353], [4.737, 2.256, 7.312], [4.278, 6.786, 17.299], [1.644, 3.34, 8.844], [6.424, 5.077, 6.238], [4.024, 5.972, 14.597], [6.98, 1.016, 13.186], [1.324, 1.533, 14.041], [9.701, 4.713, 14.944], [8.926, 6.031, 8.103], [8.643, 1.626, 9.04], [3.774, 10.405, 6.818], [0.671, 0.84, 12.692], [9.181, 5.346, 11.283], [4.245, 7.67, 8.05], [7.83, 5.786, 5.738], [5.178, 8.736, 10.088], [1.404, 4.589, 6.602], [3.961, 1.744, 13.84], [2.805, 0.994, 14.643], [8.938, 6.659, 6.592], [8.978, 0.225, 6.82], [6.244, 2.033, 16.136], [2.813, 1.052, 8.899], [10.455, 5.066, 10.316], [1.781, 0.497, 10.088], [0.16, 0.077, 9.77], [3.674, 6.178, 11.489], [5.138, 10.172, 12.002], [8.029, 9.513, 7.378], [2.304, 2.367, 20.958], [9.516, 1.571, 25.243], [4.268, 9.404, 24.142], [0.769, 7.966, 25.667], [6.017, 1.569, 25.244], [2.63, 0.702, 18.01], [9.516, 6.82, 25.242], [4.233, 9.651, 22.069], [2.518, 8.288, 23.85], [7.766, 9.407, 24.146], [2.517, 6.817, 25.239], [1.408, 2.448, 18.376], [0.764, 5.525, 25.609], [0.767, 4.154, 24.141], [9.529, 5.927, 21.336], [7.762, 5.527, 25.616], [2.782, 0.482, 21.56], [2.336, 4.897, 19.914], [7.768, 2.72, 25.67], [1.006, 7.164, 21.454], [6.017, 3.04, 23.854], [1.844, 7.529, 18.564], [7.768, 7.969, 25.67], [4.266, 7.966, 25.668], [7.766, 4.157, 24.144], [6.154, 9.854, 19.752], [5.958, 5.656, 21.552], [6.014, 0.139, 21.546], [7.819, 9.452, 21.985], [2.517, 3.037, 23.849], [4.265, 2.716, 25.668], [2.598, 5.929, 21.643], [7.762, 0.278, 25.618], [9.505, 0.318, 23.659], [7.848, 4.545, 17.051], [4.652, 1.607, 21.304], [0.769, 2.716, 25.667], [2.512, 0.313, 23.657], [0.756, 3.358, 20.097], [7.799, 4.476, 22.054], [0.728, 4.543, 21.964], [4.024, 3.262, 20.091], [7.485, 9.607, 17.296], [4.335, 6.786, 21.195], [3.905, 4.22, 18.194], [0.768, 9.404, 24.142], [9.516, 8.292, 23.854], [6.012, 0.317, 23.658], [0.764, 0.275, 25.611], [4.267, 4.155, 24.141], [2.514, 5.563, 23.657], [9.715, 7.239, 19.703], [9.816, 1.808, 16.622], [6.017, 6.818, 25.243], [6.011, 5.566, 23.656], [2.59, 5.763, 17.979], [7.59, 1.42, 21.543], [0.779, 9.902, 21.906], [4.267, 0.275, 25.614], [9.957, 2.015, 20.708], [6.018, 8.291, 23.855], [5.923, 4.33, 19.941], [9.505, 5.567, 23.657], [8.03, 2.657, 16.75], [9.36, 0.283, 21.507], [9.517, 3.042, 23.854], [2.517, 1.568, 25.241], [0.8, 8.564, 19.959], [4.267, 5.524, 25.612], [5.062, 7.253, 14.587], [9.61, 9.806, 19.69], [9.581, 4.562, 19.879], [9.55, 8.442, 13.707], [2.302, 10.149, 19.81], [8.336, 2.629, 14.48], [0.886, 5.094, 17.175], [4.124, 9.854, 17.2], [7.925, 3.121, 20.341], [5.75, 5.131, 17.629], [6.77, 6.785, 13.277], [7.548, 6.778, 21.095], [7.328, 8.86, 12.788], [4.177, 4.34, 21.99], [5.598, 2.923, 14.301], [1.184, 9.961, 17.367], [9.264, 6.24, 16.56], [7.54, 1.986, 18.506], [4.744, 4.705, 15.337], [2.337, 8.47, 16.174], [9.657, 1.472, 12.635], [4.218, 1.701, 18.804], [9.219, 4.086, 12.321], [7.076, 6.953, 17.897], [0.976, 3.115, 16.25], [7.763, 8.348, 19.543], [2.681, 1.688, 16.142], [3.578, 7.765, 11.884], [8.904, 10.439, 14.683], [5.993, 8.15, 16.467], [7.85, 7.258, 15.056], [5.872, 0.581, 17.944], [9.608, 10.084, 16.809]]}, "structure_after_r2SCAN": {"cell_angstrom": [10.5, 10.5, 31.0], "elements": "Si O O O O O O Si O Si O O Si O Si Si O O O O O O O Si O Si Si Si O Si O O Si O Si O O O Si Si O O O O O O Si Si O O O O O O Si Si O O O O O Si Si O O O O Si O Si O Si O Hf Hf O Hf Hf Hf O O Hf Hf O O Hf Hf O Hf O O O O O O O Hf O Hf Hf O O O Hf O O O O O O Hf O O Hf O O O Hf O O O Hf O O O Hf O Hf O O O O O O O Hf Hf O Hf Hf O O O O Ho O O O O Ho Ho Ho O O O Ho O Ho O O Ho O O O O Ho Ho O O O Ho O Ho Ho", "tags": "000101010101000101100110101010011100000101101001111000110010110010111110122221212221221211212122211112212211221111111222222112211121212112212111111111111111111111111111111111", "positions_angstrom": [[4.192, 7.309, 6.452], [10.113, 2.678, 7.128], [5.676, 0.878, 5.33], [4.077, 5.497, 12.912], [7.445, 2.252, 6.835], [10.456, 8.229, 15.692], [2.158, 2.069, 6.606], [4.08, 9.175, 11.215], [2.629, 6.923, 6.224], [8.573, 1.207, 13.634], [1.363, 6.406, 8.552], [2.488, 5.343, 10.725], [7.486, 5.762, 8.786], [6.693, 7.176, 8.673], [5.198, 10.013, 6.149], [6.774, 10.239, 12.147], [8.448, 8.192, 6.585], [7.824, 5.302, 10.314], [7.274, 4.703, 13.623], [10.499, 6.681, 6.185], [5.989, 3.708, 5.462], [1.557, 1.45, 11.336], [2.862, 10.118, 14.454], [3.377, 1.341, 7.402], [0.509, 9.798, 12.697], [1.363, 6.176, 6.925], [8.968, 0.225, 9.812], [5.959, 2.256, 6.212], [2.718, 9.772, 10.622], [1.162, 3.162, 7.288], [6.44, 9.789, 7.17], [9.099, 6.698, 12.144], [1.397, 4.999, 9.554], [7.884, 0.181, 11.031], [8.837, 1.728, 7.433], [5.156, 6.067, 6.092], [8.263, 9.516, 8.988], [6.666, 4.734, 7.832], [5.213, 7.354, 9.29], [8.811, 4.203, 13.782], [4.788, 8.552, 5.546], [2.842, 6.427, 15.311], [4.887, 6.146, 10.347], [4.737, 2.256, 7.312], [4.695, 6.973, 17.114], [1.644, 3.34, 8.844], [6.424, 5.077, 6.238], [4.222, 6.05, 14.547], [6.997, 1.05, 13.157], [1.305, 1.675, 13.894], [9.862, 4.77, 14.853], [8.926, 6.031, 8.103], [8.643, 1.626, 9.04], [3.774, 10.405, 6.818], [0.671, 0.883, 12.599], [9.223, 5.362, 11.233], [4.245, 7.67, 8.05], [7.83, 5.786, 5.738], [5.174, 8.728, 10.1], [1.404, 4.589, 6.602], [3.977, 1.992, 13.613], [2.844, 1.211, 14.423], [8.938, 6.659, 6.592], [8.978, 0.225, 6.82], [6.333, 2.057, 15.926], [2.813, 1.052, 8.899], [10.453, 5.073, 10.231], [1.777, 0.48, 10.062], [0.154, 0.068, 9.743], [3.671, 6.168, 11.479], [5.131, 10.147, 12.027], [8.029, 9.513, 7.378], [2.491, 2.629, 20.647], [9.725, 1.881, 24.915], [4.478, 9.714, 23.814], [0.979, 8.275, 25.338], [6.226, 1.879, 24.915], [2.714, 0.974, 17.787], [9.725, 7.13, 24.914], [4.449, 9.95, 21.758], [2.727, 8.597, 23.521], [7.975, 9.717, 23.817], [2.727, 7.127, 24.911], [1.509, 2.662, 18.101], [0.973, 5.834, 25.28], [0.976, 4.463, 23.812], [9.746, 6.21, 20.984], [7.971, 5.837, 25.287], [2.986, 0.75, 21.259], [2.582, 5.126, 19.598], [7.978, 3.029, 25.341], [1.22, 7.443, 21.048], [6.227, 3.349, 23.526], [2.154, 7.686, 18.225], [7.978, 8.278, 25.342], [4.476, 8.275, 25.34], [7.975, 4.467, 23.815], [6.282, 10.01, 19.498], [6.181, 5.942, 21.241], [6.236, 0.424, 21.235], [8.042, 9.726, 21.634], [2.727, 3.347, 23.52], [4.474, 3.026, 25.34], [2.822, 6.211, 21.294], [7.972, 0.588, 25.29], [9.714, 0.628, 23.33], [8.059, 4.561, 16.896], [4.875, 1.892, 20.99], [0.979, 3.025, 25.339], [2.722, 0.623, 23.329], [0.951, 3.662, 19.792], [8.009, 4.756, 21.727], [0.921, 4.842, 21.627], [4.227, 3.507, 19.81], [7.604, 9.75, 17.108], [4.56, 7.071, 20.894], [4.135, 4.397, 17.898], [0.977, 9.713, 23.813], [9.725, 8.602, 23.526], [6.222, 0.626, 23.33], [0.973, 0.584, 25.282], [4.476, 4.464, 23.812], [2.723, 5.873, 23.328], [9.936, 7.475, 19.25], [9.896, 1.874, 16.53], [6.227, 7.127, 24.914], [6.22, 5.876, 23.328], [2.853, 5.93, 17.565], [7.822, 1.698, 21.277], [0.976, 10.189, 21.592], [4.477, 0.584, 25.285], [10.148, 2.293, 20.368], [6.228, 8.6, 23.526], [6.148, 4.593, 19.65], [9.714, 5.877, 23.329], [8.092, 2.669, 16.633], [9.586, 0.549, 21.171], [9.726, 3.351, 23.526], [2.727, 1.878, 24.912], [1.035, 8.809, 19.518], [4.476, 5.833, 25.284], [5.203, 7.345, 14.368], [9.787, 10.052, 19.327], [9.752, 4.831, 19.552], [9.623, 8.48, 13.682], [2.512, 10.362, 19.548], [8.472, 2.666, 14.377], [1.01, 5.215, 17.047], [4.11, 10.091, 16.958], [8.127, 3.372, 20.061], [6.034, 5.285, 17.463], [6.921, 6.794, 13.122], [7.788, 7.057, 20.784], [7.382, 8.903, 12.789], [4.393, 4.632, 21.668], [5.692, 3.01, 14.165], [1.31, 10.05, 17.278], [9.481, 6.327, 16.603], [7.493, 2.113, 18.378], [5.016, 4.813, 15.234], [2.577, 8.732, 16.06], [9.642, 1.463, 12.461], [4.327, 1.891, 18.532], [9.354, 4.111, 12.263], [7.481, 7.058, 17.658], [0.963, 3.279, 16.039], [7.969, 8.618, 19.268], [2.714, 1.918, 15.907], [3.534, 7.752, 11.85], [8.984, 10.49, 14.584], [6.386, 8.17, 16.189], [7.987, 7.248, 14.902], [5.899, 0.648, 17.705], [9.747, 10.179, 16.702]]}, "notes_on_the_results": {"known_limit": "Where our DFT code holds a lanthanide's 4f shell in the core, it uses pslibrary's PAW files with an added f projector. That projector was set by agreement with VASP, so a repeat in VASP isn't wholly independent. "}, "run_times": ["melt and quench of 2 cells with the learned potential PET-MAD, 64 runs (174 atoms): 2,765 to 5,926 s each on 4 vCPUs (AMD EPYC, Intel Xeon).", "r²SCAN relaxation in our DFT code, 128 runs (174 atoms): 174 to 1,104 s each on 16 vCPUs (AMD EPYC, Intel Xeon).", "HSE06 single point in our DFT code, 4 runs (174 atoms): 585 to 1,023 s each on 16 vCPUs (AMD EPYC, Intel Xeon)."]}